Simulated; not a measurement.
{"formula": "Ba8Ge2P", "space_group": "C2/m", "property": "relaxed structure and formation energy", "method": {"name": "r²SCAN", "program": "dft", "known_error": "On alloys and other crystals with few anions or none in our tests, it missed measured formation enthalpies by 0.05 eV per atom and volumes by 1.5% on average. Its competing phases and elements may have used any of our builds. Put on one zero, their energies agreed within 0.13 meV per atom in nine of ten, but about one magnetic run in fifty ended in another state."}, "notes": ["A learned potential took the relaxation's first steps, and DFT finished it. No distortion of lower symmetry was looked for, except any that an order of spins or orbitals brings, so the crystal may be unstable against one.", "The hull is built from a list of measured and predicted phases of these elements, in the same method. Most of those were relaxed by a learned potential and then loosely by DFT, which in a few left the potential's cell as it was.", "The states at the Fermi level are averaged over about 0.1 eV.", "A label such as Ba1 counts that element's sites, in the structure's order.", "The formation energy is relative to bcc Ba, diamond Ge and black P (measured enthalpies usually start from red P or else from white P, which lies higher).", "Our list of phases has no other structure of this formula, so none was compared."], "caution": "Some of these results are doubtful; see the notes after them.", "structure": {"cell": {"a": 23.049, "b": 5.385, "c": 7.708, "beta": 104.3}, "sites": [["Ba", "4i", 0.0894, 0, 0.4164], ["Ba", "4i", 0.1679, 0, 0.9816], ["Ba", "4i", 0.2744, 0, 0.6655], ["Ba", "4i", 0.4572, 0, 0.1739], ["Ge", "4i", 0.3175, 0, 0.2686], ["P", "2a", 0, 0, 0]], "relaxed_in": "r²SCAN", "before_relaxation": {"source": "a calculated one from the Alexandria database", "space_group": "C2/m", "cell": {"a": 22.212, "b": 5.496, "c": 7.777, "beta": 102.49}, "sites": [["Ba", "4i", 0.0884, 0, 0.4099], ["Ba", "4i", 0.1624, 0, 0.9678], ["Ba", "4i", 0.2809, 0, 0.6746], ["Ba", "4i", 0.4606, 0, 0.1868], ["Ge", "4i", 0.3111, 0, 0.2668], ["P", "2a", 0, 0, 0]]}}, "values": {"formation_energy_eV_per_atom": -0.555, "energy_above_hull_meV_per_atom": 77, "cohesive_energy_eV_per_atom": 3.05, "band_gap_eV": 0.0, "states_at_fermi_level_per_eV_per_atom": 0.34, "unenhanced_sommerfeld_coefficient_mJ_per_K2_per_mol_of_atoms": 0.8, "density_g_per_cm3": 4.57, "volume_Å3_per_atom": 42.14, "magnetic_order": "ferromagnetic", "kind_of_order_is_decided_in_this_method": false, "net_moment_μB_per_formula_unit": 1.93, "dimensions_of_bonding": 3, "is_polar": false, "nearest_neighbours_Å": {"Ba–P": 3.27, "Ba–Ge": 3.38}, "neighbours": {"Ba1": "1 P at 3.36 Å, 2 Ge at 3.90 Å and 7 Ba at 4.15 to 4.30 Å", "Ba2": "3 Ge (2 at 3.38 and 1 at 3.61 Å), 7 Ba at 3.82 to 4.28 Å and 1 P at 3.91 Å", "Ba3": "3 Ge (1 at 3.44 and 2 at 3.54 Å) and 8 Ba at 3.69 to 4.30 Å", "Ba4": "2 P at 3.27 Å, 1 Ge at 3.47 Å and 3 Ba (1 at 3.70 and 2 at 3.91 Å)", "Ge": "9 Ba at 3.38 to 3.90 Å [1 more Ba at 4.51 Å]", "P": "8 Ba (4 at 3.27, 2 at 3.36 and 2 at 3.91 Å) [distorted PBa₈ cube]"}, "lowest_mixture_of_other_formulas": [{"formula": "Ba2Ge", "space_group": "Pnma", "share_of_atoms": 0.545, "formation_energy_eV_per_atom": -0.64, "structure_is_from": "the Materials Project"}, {"formula": "Ba5P3", "space_group": "P6_3/mcm", "share_of_atoms": 0.242, "formation_energy_eV_per_atom": -1.168, "structure_is_by_analogy": true}, {"formula": "Ba", "share_of_atoms": 0.212}], "energy_above_that_mixture_meV_per_atom": 77}, "notes_on_the_results": {"notes": ["A rougher run with slight opposed spins ended close enough in energy to parallel spins that those may not be the lowest, so the kind of order isn't decided.", "DFT often gives a metal weak moments that the real one lacks, so this one's may not be real."]}, "run_times": {"relaxation_and_ground_state": ["The learned potential PET-MAD, first guess at the structure, which DFT may not use (11 atoms): 14 s on 4 vCPUs (AMD EPYC).", "r²SCAN single point (11 atoms, 24 k-points, spin-polarised): 52 s on 4 vCPUs (Intel Xeon).", "r²SCAN single point, 10 runs (light settings): from 5 s (11 atoms, 135 k-points) to 50 s (22 atoms, 60 k-points, spin-polarised) on 16 vCPUs, summing to 5.2 min.", "r²SCAN relaxation, 4 runs (11 atoms): from 23 s (225 k-points, 2 steps) to 75 s (100 k-points, spin-polarised, 9 steps) on 16 vCPUs, summing to 2.5 min.", "r²SCAN single point with band energies (11 atoms, 225 k-points, bands at 156 k-points, spin-polarised): 2.1 min on 16 vCPUs (Intel Xeon).", "Together these used 2.7 vCPU-hours."]}}